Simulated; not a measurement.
{"formula": "NaGd2TaO6", "space_group": "P2_1/c", "property": "Mössbauer parameters", "of": {"nucleus": "155Gd"}, "method": {"name": "r²SCAN", "program": "dft", "known_error": "In our tests its isomer shifts missed 17 measured ones by 0.02 mm/s on average, of a range of 0.7."}, "notes": ["The parameters are for atoms at rest. Velocities are for the γ ray of 86.5 keV. The coupling is eQVzz, for the ground level's tabulated quadrupole moment Q of +1270 mb (Stone, IAEA, INDC(NDS)-0833, 2021).", "The isomer shift is against a source in SmPd₃, from the density at the nucleus by a straight line that is fitted to the measured shifts of 17 sites. Thirteen of those sites are in closely related silicides, and none is in an oxide. In our tests on three metals, Vzz was 0.4 to 1.6 times the measured one.", "Spin–orbit coupling is left out, which can move the gradients at and beside Gd and Ta. In our tests it moved some heavy elements' by next to nothing, and Bi's in Bi₂Se₃ by over half.", "The gradients are those of the magnetic state, whose order, uneven filling of the orbitals or slight distortion can give a site a gradient or an asymmetry that the structure's symmetry forbids.", "Where the asymmetry is near 1, the signs and Vzz's axis say little.", "The remaining notes are on the crystal's structure and ground state.", "In a wide-gap oxide of Ti, V, Nb, Ta, Mo or W, the gap in r²SCAN is typically 0 to 15% below the measured edge of absorption, by our tests.", "r²SCAN can choose the wrong magnetic order, or give one to a crystal that really has none."], "values": {"sites": {"Gd": {"isomer_shift_mm_per_s": 0.55, "quadrupole_coupling_mm_per_s": 8.57, "Vzz_1e21_V_per_m2": 19.5, "asymmetry": 0.97}}}, "structure": {"cell": {"a": 5.495, "b": 5.832, "c": 9.63, "beta": 122.87}, "sites": [["Na", "2a", 0, 0, 0], ["Gd", "4e", 0.2148, 0.0642, 0.74], ["Ta", "2d", 0.5, 0, 0.5], ["O", "4e", 0.1522, 0.1758, 0.4451], ["O", "4e", 0.2463, 0.7214, 0.4117], ["O", "4e", 0.4169, 0.0729, 0.276]], "relaxed_in": "r²SCAN", "starting_structure": "a guess, made by putting other elements into another crystal's structure, and relaxing or resizing it with learned potentials"}, "ground_state": {"method": "r²SCAN", "program": "dft", "energy_above_hull_meV_per_atom": 23, "magnetic_order": "antiferromagnetic"}, "notes_on_the_results": {"notes": ["At Gd the asymmetry is so near 1 that the quadrupole coupling and Vzz have no sign.", "No hyperfine field is given, since in our tests at Eu and Gd its contact part was 3 to 8 times the whole measured field."]}, "run_times": {"this_property": ["r²SCAN single point with electric field gradients (20 atoms, 150 k-points, spin-polarised): 1.8 min on 16 vCPUs (Intel Xeon)."]}}